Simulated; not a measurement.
{"formula": "BaMg9Zn3", "space_group": "C2/m", "property": "relaxed structure and formation energy", "method": {"name": "r²SCAN", "program": "dft", "known_error": "On alloys and other crystals with few anions or none in our tests, it missed measured formation enthalpies by 0.05 eV per atom and volumes by 1.5% on average. Its competing phases and elements may have used any of our builds. Put on one zero, their energies agreed within 0.13 meV per atom in nine of ten, but about one magnetic run in fifty ended in another state."}, "notes": ["A learned potential took the relaxation's first steps, and DFT finished it. No distortion of lower symmetry was looked for, except any that an order of spins or orbitals brings, so the crystal may be unstable against one.", "The hull is built from a list of measured and predicted phases of these elements, in the same method. Most of those were relaxed by a learned potential and then loosely by DFT, which in a few left the potential's cell as it was.", "The states at the Fermi level are averaged over about 0.1 eV.", "A label such as Mg1 counts that element's sites, in the structure's order.", "The formation energy is relative to bcc Ba, hcp Mg and hcp Zn.", "Our list of phases has no other structure of this formula, so none was compared."], "values": {"formation_energy_eV_per_atom": -0.094, "energy_above_hull_meV_per_atom": 28, "cohesive_energy_eV_per_atom": 1.78, "band_gap_eV": 0.0, "states_at_fermi_level_per_eV_per_atom": 0.35, "unenhanced_sommerfeld_coefficient_mJ_per_K2_per_mol_of_atoms": 0.83, "density_g_per_cm3": 3.16, "volume_Å3_per_atom": 22.32, "magnetic_order": "none", "dimensions_of_bonding": 3, "is_polar": false, "nearest_neighbours_Å": {"Mg–Zn": 2.81, "Zn–Zn": 2.81, "Mg–Mg": 2.98, "Ba–Mg": 3.6}, "neighbours": {"Ba": "14 Mg (8 at 3.60, 4 at 3.62 and 2 at 3.79 Å) and 6 Zn at 3.88 Å", "Mg1": "2 Zn at 2.81 Å, 8 Mg (4 at 3.02 and 4 at 3.13 Å) and 2 Ba at 3.79 Å [icosahedron]", "Mg2": "3 Zn (1 at 2.87 and 2 at 2.89 Å), 7 Mg at 3.02 to 3.29 Å and 2 Ba at 3.60 and 3.62 Å [distorted icosahedron]", "Mg3": "10 Mg at 2.98 to 3.70 Å, 3 Zn (1 at 3.00, 1 at 3.03 and 1 at 3.20 Å) and 1 Ba at 3.60 Å", "Zn1": "10 Mg (2 at 2.81, 4 at 2.89 and 4 at 3.20 Å) and 2 Ba at 3.88 Å [icosahedron]", "Zn2": "2 Zn at 2.81 Å, 8 Mg at 2.87 to 3.03 Å and 2 Ba at 3.88 Å [icosahedron]"}, "lowest_mixture_of_other_formulas": [{"formula": "BaMg9Zn2", "space_group": "I4_1/amd", "share_of_atoms": 0.869, "formation_energy_eV_per_atom": -0.113, "structure_is_from": "Alexandria"}, {"formula": "MgZn2", "space_group": "P6_3/mmc", "share_of_atoms": 0.068, "formation_energy_eV_per_atom": -0.165, "structure_is_from": "the Materials Project"}, {"formula": "BaMg4Zn9", "space_group": "I4/mcm", "share_of_atoms": 0.063, "formation_energy_eV_per_atom": -0.204, "structure_is_by_analogy": true}], "energy_above_that_mixture_meV_per_atom": 28}, "structure": {"cell": {"a": 5.615, "b": 14.484, "c": 7.588, "beta": 109.87}, "sites": [["Ba", "2a", 0, 0, 0], ["Mg", "2c", 0, 0, 0.5], ["Mg", "8j", 0.0975, 0.3864, 0.2181], ["Mg", "8j", 0.164, 0.1805, 0.3461], ["Zn", "2d", 0, 0.5, 0.5], ["Zn", "4e", 0.25, 0.25, 0]], "relaxed_in": "r²SCAN", "before_relaxation": {"source": "a calculated one from the Alexandria database", "space_group": "C2/m", "cell": {"a": 5.717, "b": 14.469, "c": 7.641, "beta": 110.36}, "sites": [["Ba", "2a", 0, 0, 0], ["Mg", "2c", 0, 0, 0.5], ["Mg", "8j", 0.098, 0.386, 0.2181], ["Mg", "8j", 0.1655, 0.1808, 0.3463], ["Zn", "2d", 0, 0.5, 0.5], ["Zn", "4e", 0.25, 0.25, 0]]}}, "notes_on_the_results": {"notes": ["The relaxed crystal is itself among the listed phases, one from Alexandria.", "No moments survive from a start with parallel spins."]}, "run_times": {"relaxation_and_ground_state": ["The learned potential PET-MAD, first guess at the structure, which DFT may not use (13 atoms): 10 s on 4 vCPUs (AMD EPYC).", "r²SCAN single point, 2 runs (13 atoms): 14 s (120 k-points, light settings) and 26 s (36 k-points, spin-polarised) on 4 vCPUs (AMD EPYC).", "r²SCAN single point, 2 runs (13 atoms): 10 s (120 k-points, spin-polarised, light settings) and 15 s (375 k-points) on 16 vCPUs (AMD EPYC).", "r²SCAN relaxation (13 atoms, 160 k-points, 4 steps): 14 s on 16 vCPUs (AMD EPYC).", "r²SCAN single point with band energies (13 atoms, 192 k-points, bands at 243 k-points): 17 s on 16 vCPUs (AMD EPYC).", "Together these used 18 vCPU-minutes."]}}